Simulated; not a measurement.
{"series": "dissociative adsorption, as the face changes (reaction: SiH₂Cl₂(g) → SiHCl₂* + H*; crystal: Ge; cover of the other sites: none)", "what_changes": "the face", "about": "These values are gathered from the members' own records, and the series may have further members that aren't given here. A pair of members is compared in the methods that have both. The methods disagree on it if two put it in opposite orders, each by more than any stated margin, and it's otherwise too close to tell if one is within that margin. Signs are counted likewise. A percentage is null where the mean size is within the margin. Agreement between methods doesn't show that they're right.", "quantities": [{"quantity": "the barrier from the lowest earlier minimum on the surface to the saddle, in eV", "methods_and_checks": ["Plane-wave PAW DFT on slabs in the DFT code, with no zero-point terms. A learned potential proposed the structures, r²SCAN+rVV10 converged them, and any other method is a single point on those. This sort of step missed our check against measurements. Against 3 measured activation energies of hydrides' and HCl's sticking on Si(001) and Ge(001), with zero-point terms added and the lowest of our mechanisms for each, r²SCAN+rVV10 was off by 0.33 eV on average (98% of their mean size), and too low in each. On the same structures the error was 0.26 eV (77%) in HSE06-D3(BJ), 0.21 eV (62%) in rev-vdW-DF2, 0.19 eV (57%) in RPBE. An apparent activation energy of sticking is only a rough measure of the saddle's energy from the gas. RPBE has no dispersion term, so can put a state that dispersion binds, as it does a large adsorbed molecule, far too high. The methods' agreement is therefore also counted without it."], "members": [{"member": "(001)-2×1, at the two atoms of one dimer (bare Ge and bare Ge)", "r²SCAN+rVV10": 0.49, "HSE06-D3(BJ)": 0.58, "rev-vdW-DF2": 0.61, "RPBE": 0.58}, {"member": "(111)-2×2 with adatoms, at an adatom and the nearest rest atom (bare Ge and bare Ge)", "r²SCAN+rVV10": 0.62, "HSE06-D3(BJ)": 0.64, "rev-vdW-DF2": 0.67, "RPBE": 0.8}], "agreement": {"margin": 0.03, "all methods but RPBE": {"on_each_member's_sign": {"agree": 2, "disagree": 0}, "on_each_pair's_order": {"agree": 1, "disagree": 0}}, "all methods": {"on_each_member's_sign": {"agree": 2, "disagree": 0}, "on_each_pair's_order": {"agree": 1, "disagree": 0}}, "HSE06-D3(BJ) against r²SCAN+rVV10": {"on_each_member's_sign": {"agree": 2, "disagree": 0}, "on_each_pair's_order": {"agree": 1, "disagree": 0}, "mean_difference": 0.055, "mean_absolute_difference_as_percent_of_the_mean_size": 9.9, "mean_absolute_difference_in_changes_between_members_as_percent_of_their_mean_size": 53.8}, "rev-vdW-DF2 against r²SCAN+rVV10": {"on_each_member's_sign": {"agree": 2, "disagree": 0}, "on_each_pair's_order": {"agree": 1, "disagree": 0}, "mean_difference": 0.085, "mean_absolute_difference_as_percent_of_the_mean_size": 15.3, "mean_absolute_difference_in_changes_between_members_as_percent_of_their_mean_size": 53.8}, "RPBE against r²SCAN+rVV10": {"on_each_member's_sign": {"agree": 2, "disagree": 0}, "on_each_pair's_order": {"agree": 1, "disagree": 0}, "mean_difference": 0.135, "mean_absolute_difference_as_percent_of_the_mean_size": 24.3, "mean_absolute_difference_in_changes_between_members_as_percent_of_their_mean_size": 69.2}}}, {"quantity": "the largest rise on the whole way from the reactants to the products, any desorption included, in eV", "methods_and_checks": ["Plane-wave PAW DFT on slabs in the DFT code, with no zero-point terms. A learned potential proposed the structures, r²SCAN+rVV10 converged them, and any other method is a single point on those. This sort of step missed our check against measurements. Against 3 measured activation energies of hydrides' and HCl's sticking on Si(001) and Ge(001), with zero-point terms added and the lowest of our mechanisms for each, r²SCAN+rVV10 was off by 0.33 eV on average (98% of their mean size), and too low in each. On the same structures the error was 0.26 eV (77%) in HSE06-D3(BJ), 0.21 eV (62%) in rev-vdW-DF2, 0.19 eV (57%) in RPBE. An apparent activation energy of sticking is only a rough measure of the saddle's energy from the gas. RPBE has no dispersion term, so can put a state that dispersion binds, as it does a large adsorbed molecule, far too high. The methods' agreement is therefore also counted without it."], "members": [{"member": "(001)-2×1, at the two atoms of one dimer (bare Ge and bare Ge)", "r²SCAN+rVV10": 0.49, "HSE06-D3(BJ)": 0.58, "rev-vdW-DF2": 0.61, "RPBE": 0.73}, {"member": "(111)-2×2 with adatoms, at an adatom and the nearest rest atom (bare Ge and bare Ge)", "r²SCAN+rVV10": 0.62, "HSE06-D3(BJ)": 0.64, "rev-vdW-DF2": 0.67, "RPBE": 1.0}], "agreement": {"margin": 0.03, "all methods but RPBE": {"on_each_member's_sign": {"agree": 2, "disagree": 0}, "on_each_pair's_order": {"agree": 1, "disagree": 0}}, "all methods": {"on_each_member's_sign": {"agree": 2, "disagree": 0}, "on_each_pair's_order": {"agree": 1, "disagree": 0}}, "HSE06-D3(BJ) against r²SCAN+rVV10": {"on_each_member's_sign": {"agree": 2, "disagree": 0}, "on_each_pair's_order": {"agree": 1, "disagree": 0}, "mean_difference": 0.055, "mean_absolute_difference_as_percent_of_the_mean_size": 9.9, "mean_absolute_difference_in_changes_between_members_as_percent_of_their_mean_size": 53.8}, "rev-vdW-DF2 against r²SCAN+rVV10": {"on_each_member's_sign": {"agree": 2, "disagree": 0}, "on_each_pair's_order": {"agree": 1, "disagree": 0}, "mean_difference": 0.085, "mean_absolute_difference_as_percent_of_the_mean_size": 15.3, "mean_absolute_difference_in_changes_between_members_as_percent_of_their_mean_size": 53.8}, "RPBE against r²SCAN+rVV10": {"on_each_member's_sign": {"agree": 2, "disagree": 0}, "on_each_pair's_order": {"agree": 1, "disagree": 0}, "mean_difference": 0.31, "mean_absolute_difference_as_percent_of_the_mean_size": 55.9, "mean_absolute_difference_in_changes_between_members_as_percent_of_their_mean_size": 107.7}}}, {"quantity": "the saddle's energy from the gas, in eV", "methods_and_checks": ["Plane-wave PAW DFT on slabs in the DFT code, with no zero-point terms. A learned potential proposed the structures, r²SCAN+rVV10 converged them, and any other method is a single point on those. This sort of step missed our check against measurements. Against 3 measured activation energies of hydrides' and HCl's sticking on Si(001) and Ge(001), with zero-point terms added and the lowest of our mechanisms for each, r²SCAN+rVV10 was off by 0.33 eV on average (98% of their mean size), and too low in each. On the same structures the error was 0.26 eV (77%) in HSE06-D3(BJ), 0.21 eV (62%) in rev-vdW-DF2, 0.19 eV (57%) in RPBE. An apparent activation energy of sticking is only a rough measure of the saddle's energy from the gas. RPBE has no dispersion term, so can put a state that dispersion binds, as it does a large adsorbed molecule, far too high. The methods' agreement is therefore also counted without it."], "members": [{"member": "(001)-2×1, at the two atoms of one dimer (bare Ge and bare Ge)", "r²SCAN+rVV10": 0.05, "HSE06-D3(BJ)": -0.01, "rev-vdW-DF2": 0.21, "RPBE": 0.73}, {"member": "(111)-2×2 with adatoms, at an adatom and the nearest rest atom (bare Ge and bare Ge)", "r²SCAN+rVV10": 0.24, "HSE06-D3(BJ)": 0.07, "rev-vdW-DF2": 0.3, "RPBE": 1.0}], "agreement": {"margin": 0.03, "all methods but RPBE": {"on_each_member's_sign": {"agree": 1, "disagree": 0, "too_close_to_tell": 1}, "on_each_pair's_order": {"agree": 1, "disagree": 0}}, "all methods": {"on_each_member's_sign": {"agree": 1, "disagree": 0, "too_close_to_tell": 1}, "on_each_pair's_order": {"agree": 1, "disagree": 0}}, "HSE06-D3(BJ) against r²SCAN+rVV10": {"on_each_member's_sign": {"agree": 1, "disagree": 0, "too_close_to_tell": 1}, "on_each_pair's_order": {"agree": 1, "disagree": 0}, "mean_difference": -0.115, "mean_absolute_difference_as_percent_of_the_mean_size": 79.3, "mean_absolute_difference_in_changes_between_members_as_percent_of_their_mean_size": 57.9}, "rev-vdW-DF2 against r²SCAN+rVV10": {"on_each_member's_sign": {"agree": 2, "disagree": 0}, "on_each_pair's_order": {"agree": 1, "disagree": 0}, "mean_difference": 0.11, "mean_absolute_difference_as_percent_of_the_mean_size": 75.9, "mean_absolute_difference_in_changes_between_members_as_percent_of_their_mean_size": 52.6}, "RPBE against r²SCAN+rVV10": {"on_each_member's_sign": {"agree": 2, "disagree": 0}, "on_each_pair's_order": {"agree": 1, "disagree": 0}, "mean_difference": 0.72, "mean_absolute_difference_as_percent_of_the_mean_size": 496.6, "mean_absolute_difference_in_changes_between_members_as_percent_of_their_mean_size": 42.1}}}, {"quantity": "the adsorption energy, in eV", "methods_and_checks": ["Plane-wave PAW DFT on slabs in the DFT code, with no zero-point terms. A learned potential proposed the structures, r²SCAN+rVV10 converged them, and any other method is a single point on those. This sort of step missed our check against measurements. Against 3 measured activation energies of hydrides' and HCl's sticking on Si(001) and Ge(001), with zero-point terms added and the lowest of our mechanisms for each, r²SCAN+rVV10 was off by 0.33 eV on average (98% of their mean size), and too low in each. On the same structures the error was 0.26 eV (77%) in HSE06-D3(BJ), 0.21 eV (62%) in rev-vdW-DF2, 0.19 eV (57%) in RPBE. An apparent activation energy of sticking is only a rough measure of the saddle's energy from the gas. RPBE has no dispersion term, so can put a state that dispersion binds, as it does a large adsorbed molecule, far too high. The methods' agreement is therefore also counted without it."], "members": [{"member": "(001)-2×1, at the two atoms of one dimer (bare Ge and bare Ge)", "r²SCAN+rVV10": -0.44, "HSE06-D3(BJ)": -0.59, "rev-vdW-DF2": -0.4, "RPBE": 0.15}, {"member": "(111)-2×2 with adatoms, at an adatom and the nearest rest atom (bare Ge and bare Ge)", "r²SCAN+rVV10": -0.38, "HSE06-D3(BJ)": -0.56, "rev-vdW-DF2": -0.37, "RPBE": 0.19}], "agreement": {"margin": 0.03, "all methods but RPBE": {"on_each_member's_sign": {"agree": 2, "disagree": 0}, "on_each_pair's_order": {"agree": 0, "disagree": 0, "too_close_to_tell": 1}}, "all methods": {"on_each_member's_sign": {"agree": 0, "disagree": 2}, "on_each_pair's_order": {"agree": 0, "disagree": 0, "too_close_to_tell": 1}}, "HSE06-D3(BJ) against r²SCAN+rVV10": {"on_each_member's_sign": {"agree": 2, "disagree": 0}, "on_each_pair's_order": {"agree": 0, "disagree": 0, "too_close_to_tell": 1}, "mean_difference": -0.165, "mean_absolute_difference_as_percent_of_the_mean_size": 40.2, "mean_absolute_difference_in_changes_between_members_as_percent_of_their_mean_size": 50.0}, "rev-vdW-DF2 against r²SCAN+rVV10": {"on_each_member's_sign": {"agree": 2, "disagree": 0}, "on_each_pair's_order": {"agree": 0, "disagree": 0, "too_close_to_tell": 1}, "mean_difference": 0.025, "mean_absolute_difference_as_percent_of_the_mean_size": 6.1, "mean_absolute_difference_in_changes_between_members_as_percent_of_their_mean_size": 50.0}, "RPBE against r²SCAN+rVV10": {"on_each_member's_sign": {"agree": 0, "disagree": 2}, "on_each_pair's_order": {"agree": 1, "disagree": 0}, "mean_difference": 0.58, "mean_absolute_difference_as_percent_of_the_mean_size": 141.5, "mean_absolute_difference_in_changes_between_members_as_percent_of_their_mean_size": 33.3}}}, {"quantity": "the reaction energy, in eV", "methods_and_checks": ["Plane-wave PAW DFT on slabs in the DFT code, with no zero-point terms. A learned potential proposed the structures, r²SCAN+rVV10 converged them, and any other method is a single point on those. This sort of step missed our check against measurements. Against 3 measured activation energies of hydrides' and HCl's sticking on Si(001) and Ge(001), with zero-point terms added and the lowest of our mechanisms for each, r²SCAN+rVV10 was off by 0.33 eV on average (98% of their mean size), and too low in each. On the same structures the error was 0.26 eV (77%) in HSE06-D3(BJ), 0.21 eV (62%) in rev-vdW-DF2, 0.19 eV (57%) in RPBE. An apparent activation energy of sticking is only a rough measure of the saddle's energy from the gas. RPBE has no dispersion term, so can put a state that dispersion binds, as it does a large adsorbed molecule, far too high. The methods' agreement is therefore also counted without it."], "members": [{"member": "(001)-2×1, at the two atoms of one dimer (bare Ge and bare Ge)", "note": "In RPBE another of its products lies lower.", "r²SCAN+rVV10": -1.76, "HSE06-D3(BJ)": -1.89, "rev-vdW-DF2": -1.39, "RPBE": -0.77}, {"member": "(111)-2×2 with adatoms, at an adatom and the nearest rest atom (bare Ge and bare Ge)", "r²SCAN+rVV10": -1.07, "HSE06-D3(BJ)": -1.34, "rev-vdW-DF2": -0.74, "RPBE": -0.16}], "agreement": {"margin": 0.03, "all methods but RPBE": {"on_each_member's_sign": {"agree": 2, "disagree": 0}, "on_each_pair's_order": {"agree": 1, "disagree": 0}}, "all methods": {"on_each_member's_sign": {"agree": 2, "disagree": 0}, "on_each_pair's_order": {"agree": 1, "disagree": 0}}, "HSE06-D3(BJ) against r²SCAN+rVV10": {"on_each_member's_sign": {"agree": 2, "disagree": 0}, "on_each_pair's_order": {"agree": 1, "disagree": 0}, "mean_difference": -0.2, "mean_absolute_difference_as_percent_of_the_mean_size": 14.1, "mean_absolute_difference_in_changes_between_members_as_percent_of_their_mean_size": 20.3}, "rev-vdW-DF2 against r²SCAN+rVV10": {"on_each_member's_sign": {"agree": 2, "disagree": 0}, "on_each_pair's_order": {"agree": 1, "disagree": 0}, "mean_difference": 0.35, "mean_absolute_difference_as_percent_of_the_mean_size": 24.7, "mean_absolute_difference_in_changes_between_members_as_percent_of_their_mean_size": 5.8}, "RPBE against r²SCAN+rVV10": {"on_each_member's_sign": {"agree": 2, "disagree": 0}, "on_each_pair's_order": {"agree": 1, "disagree": 0}, "mean_difference": 0.95, "mean_absolute_difference_as_percent_of_the_mean_size": 67.1, "mean_absolute_difference_in_changes_between_members_as_percent_of_their_mean_size": 11.6}}}]}